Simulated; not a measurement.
{"formula": "Ti5Ir6In", "space_group": "Cmmm", "property": "orbital make-up of the electronic states", "method": {"name": "r²SCAN, with Löwdin's projections of the states", "program": "our DFT code", "known_error": "In our tests on 61 crystals, our DFT code and VASP agreed within 0.05 eV on a centre and 1 point on a share nine times in ten, but another choice of orbitals often changes a share by 10 to 60% of itself, and typically moves a centre by 0.1 eV, or by 0.3 for an early metal's d and 0.7 for a metal's p."}, "notes": ["Our DFT code projects the states on free atoms' orbitals, made orthogonal by Löwdin's method, and our own script averages over energy, so counts and shares are approximate.", "A shell's centre is the mean energy of the middle 80% of its filled states, over all its element's atoms, and its marks are the means around their 10% and 90% points. Its count includes its share of the bonds, so a formally empty shell has one too.", "Energies are from the Fermi level, and states are counted down to −12 eV, or −17 for Ti 3d, In 5s and In 5p. A shell may have gaps between its marks, so its centre is a mean and needn't be a level. Weight in a distant band can pull a mark far out, and the centre too.", "Densities of states are of both spins, and are converged to about 5%, except beside narrow peaks and in dips. Those at the Fermi level are averaged over about 0.1 eV, so beside a steep edge they take in its tail.", "The rest of the states lies in shells that aren't named, such as most elements' outer s, or in no orbital, as between the atoms. Most metals' empty p shells aren't projected on, so their neighbours' counts and shares take in part of that weight.", "These states are calculated without spin–orbit coupling, which would split In 5p and Ir 5d."], "structure": {"cell": {"a": 4.166, "b": 12.471, "c": 7.018}, "sites": [["Ti", "2a", 0, 0, 0], ["Ti", "4i", 0, 0.329, 0], ["Ti", "4j", 0, 0.3384, 0.5], ["Ir", "4l", 0, 0.5, 0.23], ["Ir", "8n", 0, 0.1707, 0.2546], ["In", "2d", 0, 0, 0.5]], "relaxed_in": "r²SCAN", "starting_structure": "a calculated one from the Alexandria database"}, "values": {"filled_shells": {"Ti 3d": {"electrons_per_atom": 2.8, "centre_eV": -2.94, "lower_mark_eV": -5.4, "upper_mark_eV": -0.5}, "Ir 5d": {"electrons_per_atom": 8.0, "centre_eV": -3.52, "lower_mark_eV": -5.3, "upper_mark_eV": -1.7}, "In 5s": {"electrons_per_atom": 1.2, "centre_eV": -7.27, "lower_mark_eV": -9.4, "upper_mark_eV": -1.7}, "In 5p": {"electrons_per_atom": 2.5, "centre_eV": -4.28, "lower_mark_eV": -7.1, "upper_mark_eV": -0.9}}, "states_at_the_fermi_level_per_eV_per_atom": 0.57, "mean_states_per_eV_per_atom_in_ranges_from_the_fermi_level": {"−1.5 to 0 eV": 0.5, "−0.3 to 0 eV": 0.48, "0 to 0.3 eV": 0.78, "0 to 1.5 eV": 1.16}, "shares_at_the_fermi_level_percent": {"Ti 3d": 64, "Ir 5d": 24, "In 5p": 3, "In 5s": 1, "the rest": 9}, "states_at_the_fermi_level_per_eV_per_atom_of_its_element": {"Ti 3d": 0.87, "Ir 5d": 0.27, "In 5s": 0.044, "In 5p": 0.18}}, "ground_state": {"method": "r²SCAN", "program": "our DFT code", "energy_above_hull_meV_per_atom": 37, "magnetic_order": "none"}, "notes_on_the_results": {"notes": ["Within 1.5 eV of the Fermi level the density of states, per eV and atom and averaged over about 0.1 eV, is highest (1.44) at +1.30 eV. Within 1.5 eV of the Fermi level it is lowest (0.40) at −0.70 eV."]}, "run_times": {"this_property": ["Our DFT code, r²SCAN single point with density of states (12 atoms, 405 k-points, 2,890-point k-mesh for the density of states): 63 s on 16 vCPUs (Intel Xeon)."]}}